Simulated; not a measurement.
{"formula": "La2HfO5", "space_group": "Pnma", "property": "spin–orbit splittings at the band edges", "method": {"name": "r²SCAN with spin–orbit coupling", "program": "dft", "known_error": "In our tests on 11 semiconductors with no atom heavier than tellurium, r²SCAN's split-off energies were typically 5% under the measured ones (in Carrier and Wei, arXiv:cond-mat/0403409), while its gaps are usually too narrow, and its spin splittings have had only one test against measurement (Sakano et al., arXiv:1205.3005)."}, "notes": ["The bands, and so the gap, were made self-consistent with spin–orbit coupling, with no atom moved.", "The crystal has an inversion, which with time reversal keeps every level twofold, so no band's spins are split.", "The remaining notes are on the crystal's structure and ground state.", "The gap in r²SCAN is typically 20 to 30% too narrow, by our tests."], "caution": "The crystal's structure or ground state is in some doubt; see the notes after the results.", "values": {"r²SCAN_gap_without_the_coupling_eV": 4.37, "r²SCAN_gap_with_the_coupling_eV": 4.36, "valence_top_at": "Γ", "conduction_bottom_at": "Γ", "valence_spin_splitting_meV": 0, "valence_spin_splitting_coefficient_α_eV_Å": 0, "conduction_spin_splitting_meV": 0, "conduction_spin_splitting_coefficient_α_eV_Å": 0}, "structure": {"cell": {"a": 7.744, "b": 3.899, "c": 16.476}, "sites": [["La", "4c", 0.1156, 0.25, 0.083], ["La", "4c", 0.1339, 0.25, 0.7433], ["Hf", "4c", 0.1211, 0.25, 0.4291], ["O", "4c", 0.2834, 0.25, 0.3322], ["O", "4c", 0.3486, 0.25, 0.498], ["O", "4c", 0.3942, 0.25, 0.6733], ["O", "4c", 0.4097, 0.25, 0.9657], ["O", "4c", 0.4112, 0.25, 0.151]], "relaxed_in": "r²SCAN", "starting_structure": "a calculated one from the Alexandria database"}, "ground_state": {"method": "r²SCAN", "program": "dft", "energy_above_hull_meV_per_atom": 27, "magnetic_order": "none"}, "notes_on_the_results": {"notes": ["Without the coupling, neither edge is a threefold level that lies clear of the other bands, so no split-off energy is given.", "The remaining notes are on the crystal's structure and ground state.", "Learned potentials relaxed some other structures of this formula and put them higher, and DFT didn't calculate them, so one may still be lower."]}, "run_times": {"this_property": ["r²SCAN+SOC single point with band energies (32 atoms, 20 k-points, with a search for the band edges over many further k-points): 53 s on 16 vCPUs (AMD EPYC)."]}}